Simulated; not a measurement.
{"formula": "Ti5GaSb2", "space_group": "I4/mcm", "property": "relaxed structure and formation energy", "method": {"name": "r²SCAN", "program": "dft", "known_error": "On compounds other than oxides and halides in our tests, it missed measured formation enthalpies by 0.06 eV per atom and volumes by 1.6% on average. Its competing phases and elements may have used one too. Put on one zero, their energies agreed within 0.13 meV per atom in nine of ten, but about one magnetic run in fifty ended in another state."}, "notes": ["A learned potential took the relaxation's first steps, and DFT finished it. No distortion of lower symmetry was looked for, except any that an order of spins or orbitals brings, so the crystal may be unstable against one.", "The values with spin–orbit coupling rest on a further run, with no atom moved. All the others leave it out.", "The hull is built from a list of measured and predicted phases of these elements, in the same method. Most of those were relaxed by a learned potential and then loosely by DFT, which in a few left the potential's cell as it was.", "In our tests the cohesive energies of 22 transition metals missed by 0.4 eV per atom on average, and a compound carries its elements' errors in proportion.", "The states at the Fermi level are averaged over about 0.1 eV.", "A label such as Ti1 counts that element's sites, in the structure's order.", "The formation energy is relative to ω-Ti (lower in r²SCAN than its usual form), α-Ga and rhombohedral Sb.", "Our list of phases has no other structure of this formula, so none was compared."], "structure": {"cell": {"a": 10.426, "c": 5.185}, "sites": [["Ti", "4b", 0, 0.5, 0.25], ["Ti", "16k", 0.0746, 0.2165, 0], ["Ga", "4a", 0, 0, 0.25], ["Sb", "8h", 0.1638, 0.6638, 0]], "relaxed_in": "r²SCAN", "before_relaxation": {"source": "a calculated one from the Materials Cloud three-dimensional crystals database, as copied in the data set Massive Atomic Diversity", "space_group": "I4/mcm", "cell": {"a": 10.356, "c": 5.118}, "sites": [["Ti", "4b", 0, 0.5, 0.25], ["Ti", "16k", 0.0744, 0.2166, 0], ["Ga", "4a", 0, 0, 0.25], ["Sb", "8h", 0.1643, 0.6643, 0]]}}, "values": {"formation_energy_eV_per_atom": -0.617, "energy_above_hull_meV_per_atom": 0, "cohesive_energy_eV_per_atom": 4.54, "band_gap_eV": 0.0, "states_at_fermi_level_per_eV_per_atom": 0.65, "unenhanced_sommerfeld_coefficient_mJ_per_K2_per_mol_of_atoms": 1.54, "density_g_per_cm3": 6.51, "volume_Å3_per_atom": 17.61, "magnetic_order": "none", "formation_energy_with_spin_orbit_eV_per_atom": -0.616, "band_gap_with_spin_orbit_eV": 0.0, "states_at_fermi_level_with_spin_orbit_per_eV_per_atom": 0.66, "dimensions_of_bonding": 3, "is_polar": false, "nearest_neighbours_Å": {"Ga–Ga": 2.59, "Ti–Ti": 2.59, "Ti–Ga": 2.72, "Ti–Sb": 2.74}, "neighbours": {"Ti1": "10 Ti (2 at 2.59 and 8 at 3.32 Å) and 4 Sb at 2.74 Å", "Ti2": "2 Ga at 2.72 Å, 4 Sb (2 at 2.78 and 2 at 3.02 Å) and 9 Ti at 3.02 to 3.38 Å", "Ga": "2 Ga at 2.59 Å and 8 Ti at 2.72 Å", "Sb": "10 Ti (2 at 2.74, 4 at 2.78 and 4 at 3.02 Å)"}, "shortest_distances_of_other_pairs_Å": {"Sb–Sb": 3.63}, "lowest_mixture_of_other_formulas": [{"formula": "Ti10GaSb5", "space_group": "I422", "share_of_atoms": 0.8, "formation_energy_eV_per_atom": -0.591, "structure_is_by_analogy": true}, {"formula": "Ti5Ga3", "space_group": "I4/mcm", "share_of_atoms": 0.2, "formation_energy_eV_per_atom": -0.507, "structure_is_from": "the Materials Project"}], "energy_above_that_mixture_meV_per_atom": -43}, "notes_on_the_results": {"notes": ["The relaxed crystal is itself among the listed phases, one from OQMD.", "No lower state came from starting with parallel or opposed spins. The first, coarse run had moments, which died in the relaxation."]}, "run_times": {"relaxation_and_ground_state": ["r²SCAN single point, 8 runs (16 atoms): from 13 s (160 k-points, light settings) to 36 s (160 k-points, spin-polarised, light settings) on 4 vCPUs (AMD EPYC), summing to 3.1 min.", "r²SCAN single point, 4 runs (32 atoms, spin-polarised, light settings): from 29 s (80 k-points) to 69 s (96 k-points) on 16 vCPUs (AMD EPYC), summing to 2.8 min.", "r²SCAN relaxation, 2 runs (16 atoms, 160 k-points, spin-polarised, 5 steps): 20 to 28 s each on 16 vCPUs (AMD EPYC).", "r²SCAN single point with band energies (16 atoms, 160 k-points, bands at 129 k-points): 20 s on 16 vCPUs (AMD EPYC).", "r²SCAN single point with density of states (16 atoms, 81 k-points, 648-point k-mesh for the density of states): 11 s on 16 vCPUs (AMD EPYC).", "r²SCAN+SOC single point with density of states (16 atoms, 81 k-points, 648-point k-mesh for the density of states): 39 s on 16 vCPUs (AMD EPYC).", "Together these used 89 vCPU-minutes."]}}